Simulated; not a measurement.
{"material": "amorphous Si₅₅B₄₅ oxynitride with 55% N", "nominal_atomic_percent": {"B": 18.81, "N": 32.01, "O": 26.19, "Si": 22.99}, "how_its_cells_were_made": "The learned potential PET-MAD-S 1.6 cooled 6 melts of about 102 atoms (starting temperature 3700 to 4000 K) at 100 to 110 K/ps, with its pressure corrected to DFT's, to 45% of their starting temperature, and then to 300 K in a few ps. VASP, in r²SCAN+rVV10 without spin, then relaxed each glass's atoms and volume at 0 K. Springs kept the hot anions from pairing. So fast a quench leaves more disorder than a real glass has, and the composition may really crystallise or unmix.", "caution": "Some of these results are doubtful; see the notes after them.", "cells": 6, "density": {"method": "The volume that VASP's r²SCAN+rVV10 gave after the learned potential's quench.", "known_error": "It was 4% from the measured density (root mean square) in 45 oxide glasses and dense films.", "g_per_cm3": 2.38}, "thermal_conductivity": {"method": "Calculated by the harmonic theory of Allen and Feldman, in r²SCAN+rVV10 without spin, by our plane-wave PAW DFT code. That relaxed each cell's atoms again at its volume, to 0.003 eV/Å, and found its force constants by perturbation theory, at 500 eV and Γ. They were interpolated to 4×4×4 wavevectors, with the long-ranged forces of the Born charges. A mode's diffusivity sums its couplings to the others by the heat flux, and we gave that sum's delta function a Gaussian's standard deviation of 1.9 to 2 meV, which is four spacings of the lower half of the modes. The modes have Bose–Einstein statistics, and the structure is frozen at every temperature. Anharmonicity, the long free paths of sound waves, any electrons' heat and a film's interfaces are left out.", "known_error": "It usually reads low, and it failed its check on films. For about 55 bulk oxide glasses at room temperature, it gave a median 0.8 of the measured value, and 0.65 to 1.1 for eight in ten. About a quarter of those were measured as diffusivities, which we multiplied by our own heat capacities. For 19 oxide and nitride films the median was 0.8 too, but that range was 0.5 to 1.6, and it predicted the changes between one laboratory's films no better than assuming none. In–Zn and In–Ga–Zn oxides read 0.45 to 0.75, and no oxide of Hf or Zr could be checked. Other temperatures are nearly unchecked, and the cold values can be much lower still, as Si₃N₄'s was at 100 K.", "numerical_tests": "In tests on three to fourteen oxide cells each, other k-points, a higher cutoff or HSE06 moved the value at 300 K by under 2%. Twice the atoms moved Al₂O₃'s by 2%, and SiO₂'s by −1 ± 8%. VASP's force constants, with our own sum, agreed within 3% in two cells.", "at_300_k_w_per_m_k": 0.962, "its_standard_error_over_the_cells": 0.04, "by_cell_at_300_k_w_per_m_k": {"1": 1.09, "2": 0.906, "3": 0.96, "4": 0.988, "5": 1.0, "6": 0.834}, "thermal_diffusivity_at_300_k_mm2_per_s": 0.529, "by_temperature_w_per_m_k": {"100 K": 0.378, "150 K": 0.583, "200 K": 0.743, "250 K": 0.866, "300 K": 0.962, "400 K": 1.1, "500 K": 1.19, "600 K": 1.24}}, "minimum_thermal_conductivity": {"method": "Cahill and Pohl's formula, for comparison, with the speeds of sound from Voigt's averages of VASP's r²SCAN+rVV10 elastic constants. For those a learned potential proposed how the ions follow a strain.", "known_error": "For about 75 oxides and nitrides, the value at 300 K was a median 1.0 times the measured one, and 0.7 to 1.6 for eight in ten. Such cells' Young's moduli average about a fifth under the measured ones, so the speeds are probably a tenth low.", "longitudinal_and_transverse_speeds_km_per_s": [7.92, 4.55], "at_300_k_w_per_m_k": 1.4, "at_high_temperature_w_per_m_k": 1.8}, "thermodynamics": {"method": "Our harmonic sums over the same r²SCAN+rVV10 modes of our DFT code, at constant volume.", "known_error": "They weren't checked against measurements. They leave out anharmonicity, expansion, the glass transition and the configurational entropy.", "heat_capacity_j_per_g_k": {"100 K": 0.215, "150 K": 0.372, "200 K": 0.518, "250 K": 0.648, "300 K": 0.761, "400 K": 0.941, "500 K": 1.07, "600 K": 1.16}, "vibrational_entropy_at_300_k_j_per_k_and_mole_of_atoms": 10.6, "zero_point_energy_mev_per_atom": 121.0}, "vibrations": {"method": "Our sums over the same harmonic r²SCAN+rVV10 modes and Allen–Feldman diffusivities of our DFT code, with the cells pooled. A participation ratio is 1 where all atoms share a mode's energy equally.", "known_error": "They weren't checked against measurements. In four cells of various glasses, VASP's wavenumbers agreed within about 5 cm⁻¹ (root mean square). So small a cell describes the lowest band poorly, and overstates a localised mode's participation ratio.", "columns": ["per cent of the modes", "their mean diffusivity in mm²/s", "per cent of the conductivity at 300 K", "their mean participation ratio at Γ", "per cent of the infrared intensity at Γ, by the Born charges of every cell"], "by_wavenumber_per_cm": {"0 to 100": [2.5, 1.15, 10.2, 0.29, 0.0], "100 to 200": [8.7, 0.729, 21.9, 0.4, 0.2], "200 to 300": [10.0, 0.643, 20.7, 0.44, 0.6], "300 to 400": [10.9, 0.579, 18.0, 0.46, 2.2], "400 to 500": [10.2, 0.439, 11.1, 0.44, 3.7], "500 to 600": [8.1, 0.371, 6.3, 0.39, 3.3], "600 to 700": [8.2, 0.331, 4.6, 0.31, 3.9], "700 to 800": [7.3, 0.299, 3.0, 0.34, 6.8], "800 to 900": [6.8, 0.215, 1.5, 0.26, 11.5], "900 to 1000": [6.4, 0.188, 1.0, 0.19, 13.2], "1000 to 1100": [6.6, 0.205, 0.8, 0.19, 15.2], "1100 to 1200": [4.5, 0.19, 0.4, 0.15, 10.2], "1200 to 1300": [3.7, 0.185, 0.2, 0.12, 9.7], "1300 to 1400": [3.1, 0.226, 0.2, 0.1, 9.0], "1400 to 1500": [1.7, 0.183, 0.1, 0.07, 3.8], "1500 to 1600": [0.4, 0.054, 0.0, 0.03, 1.2], "1600 to 1700": [0.1, 0.076, 0.0, 0.02, 0.4], "1800 to 1900": [0.5, 0.063, 0.0, 0.02, 3.2], "1900 to 2000": [0.3, 0.035, 0.0, 0.02, 1.5], "2000 to 2100": [0.1, 0.023, 0.0, 0.02, 0.4]}}, "dielectric_response": {"method": "Perturbation theory in r²SCAN+rVV10 by our DFT code, on a shifted 2×2×2 mesh, with the ions' part from the harmonic modes at Γ. One soft mode can dominate that part in a cell, so these are medians over every cell.", "known_error": "These weren't themselves checked against measurements. In 356 oxide cells both constants were a median 2% above those of a method in VASP, whose static constant erred by about 25% against measured oxides. That one was 1.6 to 1.8 times too high for five of nine films with much La or Zr, and only 0.4 to 0.6 of the four highest measured constants, those of Nb₂O₅, SrTa₂O₆, LaLuO₃ and a bismuth borate.", "electronic_dielectric_constant": 2.97, "static_dielectric_constant": 5.31, "mean_born_charges_e": {"B": 2.04, "N": -2.08, "O": -1.79, "Si": 3.25}}, "notes_on_the_results": {"caution": ["In these cells, as last relaxed in r²SCAN+rVV10 by our DFT code, boron has only two neighbours within 2 Å at 16 of 115 sites. The learned potential's fast quench often leaves such atoms, which a real glass needn't have. In r²SCAN+rVV10, cells with them typically have a harmonic mode at 1,800 to 2,100 cm⁻¹, which cells without them lack."]}, "run_times": ["r²SCAN+rVV10 relaxation, perturbation theory with a field and Allen–Feldman sums in our DFT code, 6 runs (98 to 105 atoms): 352 to 404 s each on 16 vCPUs (AMD EPYC)."]}